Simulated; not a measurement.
{"formula": "In5GaSn2", "space_group": "Pbam", "property": "Mössbauer parameters", "of": {"nucleus": "119Sn"}, "method": {"name": "r²SCAN", "program": "dft", "known_error": "In our tests its isomer shifts missed 27 measured ones by 0.12 mm/s on average, and its splittings were typically a quarter off, and too large for tin(II)."}, "notes": ["The parameters are for atoms at rest. Velocities are for the γ ray of 23.87 keV. The splitting has the sign of eQVzz, for the excited level's tabulated quadrupole moment Q of −132 mb (Stone, IAEA, INDC(NDS)-0833, 2021).", "The isomer shift is against CaSnO₃ or SnO₂, from the density at the nucleus by a straight line that is fitted to the measured shifts of 27 sites. How well it ranks similar crystals hasn't been tested.", "Spin–orbit coupling is left out, which can move the gradients at and beside In and Sn. In our tests it moved some heavy elements' by next to nothing, and Bi's in Bi₂Se₃ by over half.", "The remaining notes are on the crystal's structure and ground state.", "r²SCAN puts grey tin, the reference for Sn, about 0.1 eV per atom too far below white tin, the metal (against the real difference in Mehl et al., arXiv:2010.07168). So a metal's formation energy can be about 0.1 eV too high for each Sn atom, as our fit to measured intermetallics also finds, with a wide scatter. That changes its energy above the hull only where elemental Sn is a competing phase."], "structure": {"cell": {"a": 8.479, "b": 14.364, "c": 3.361}, "sites": [["In", "2a", 0, 0, 0], ["In", "4g", -0.0047, 0.2324, 0], ["In", "4h", 0.2205, 0.3798, 0.5], ["Ga", "2c", 0, 0.5, 0], ["Sn", "4h", 0.2255, 0.6162, 0.5]], "relaxed_in": "r²SCAN", "starting_structure": "a calculated one from the Alexandria database"}, "values": {"sites": {"Sn": {"isomer_shift_mm_per_s": 2.82, "quadrupole_splitting_mm_per_s": 0.25, "Vzz_1e21_V_per_m2": -3.03, "asymmetry": 0.08, "Vzz_axis": "at 39° to its shortest bond (to Ga)"}}}, "ground_state": {"method": "r²SCAN", "program": "dft", "energy_above_hull_meV_per_atom": 82, "magnetic_order": "none"}, "notes_on_the_results": {"notes": ["At Sn, a coarser mesh of k-points changes the quadrupole splitting by 0.05 mm/s.", "By Löwdin's projections, Sn's valence shell holds 1.57 s and 2.25 p electrons, of which the p orbital along the axis of Vzz holds 0.76 electrons, and the two across it 0.74 each on average. These counts move charge from anions to cations, so they compare only between sites with like neighbours, and to about 0.03 electron. In our tests an imbalance of under 0.2 electron followed the gradient poorly. In a few test crystals an s electron was worth about +3.6 mm/s of shift, and a p electron −0.4."]}, "run_times": {"this_property": ["r²SCAN single point with electric field gradients, 2 runs (16 atoms): 12 s (240 k-points) and 22 s (504 k-points) on 16 vCPUs (AMD EPYC).", "r²SCAN single point (16 atoms, 216 k-points): 26 s on 16 vCPUs (AMD EPYC).", "Together these used 16 vCPU-minutes."]}}